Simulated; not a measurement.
{"formula": "V2O5", "space_group": "P2_1/m", "property": "point defect", "of": {"defect": "O vacancy", "site": ["O", "2e", 0.6765, 0.25, 0.0038]}, "method": {"name": "DD-RSH-CAM supercell at one k-point, with the atoms held where r²SCAN+rVV10 left them after a search in PBEsol, and corrected for its size", "program": "Our DFT code for the hybrid's energies, with VASP 6.6.1 for the search and the defect's orbitals, our DFT code for the band gap and the permittivities, and pydefect 0.10.1 for the correction", "known_error": "Seven anion vacancies' levels were 0.2 eV from measured ones on average. Those checks against measurement, and any on this hybrid's levels in the notes, took its energies from VASP, and weren't repeated with our DFT code's, which are used here."}, "notes": ["The remaining notes are on the crystal's structure and ground state.", "The measured crystal that matches it was made under high pressure, and may be only metastable at normal pressure.", "A real form can lie above another if it is made at high pressure or temperature. DFT can also misrank two forms, as r²SCAN puts rutile above anatase, and hcp Co above bcc.", "The gap in r²SCAN+rVV10 is typically 20 to 30% too narrow, by our tests."], "caution": "Some of these results are doubtful; see the notes after them.", "structure": {"cell": {"a": 6.261, "b": 3.537, "c": 7.043, "beta": 90.46}, "sites": [["V", "2e", 0.1953, 0.25, 0.4002], ["V", "2e", 0.742, 0.25, 0.2181], ["O", "2e", 0.0369, 0.25, 0.1983], ["O", "2e", 0.261, 0.25, 0.6958], ["O", "2e", 0.4397, 0.25, 0.3242], ["O", "2e", 0.6765, 0.25, 0.0038], ["O", "2e", 0.8542, 0.25, 0.5325]], "relaxed_in": "r²SCAN+rVV10", "starting_structure": "a measured one from the Crystallography Open Database"}, "values": {"host_band_gap_eV": 3.8, "stable_charges": [2, 1, 0], "further_charges_may_be_stable": true, "transition_levels": [{"charges": "+2/+1", "above_valence_band_eV": 1.28, "below_conduction_band_eV": 2.52}, {"charges": "+1/0", "above_valence_band_eV": null, "below_conduction_band_eV": null}]}, "ground_state": {"method": "r²SCAN+rVV10", "program": "our DFT code", "energy_above_hull_meV_per_atom": 16, "magnetic_order": "none"}, "notes_on_the_results": {"notes": ["Charges from +2 to 0 were calculated, in a supercell of 84 atoms whose images lie 10.0 Å apart. There, at one mean-value k-point, away from Γ, VASP relaxed seven defect structures with PBEsol, and then, with r²SCAN+rVV10, the best at each charge that the defect held. A relaxation stops, often at its first step in the second functional, once it is predicted to gain under 4 meV more in the first or 8 meV in the second, and that gain is counted. One that runs out of steps may have up to 50 meV left. The size correction (after Kumagai and Oba) uses a static permittivity of 6 to 48 by axis. Of three sites it is on the one that is lowest at a charge of +2, by 0.38 and 1.33 eV in PBEsol. Its other charges were started only there, and on another site its levels may differ. Of the five sites that O has, only three were calculated.", "VASP then ran DD-RSH-CAM on three of the defect's structures and on the perfect cell, with the atoms held. Those are the states that were stable in r²SCAN or might become so, and the hybrid hasn't tested any other charge. The valence-band top is the perfect cell's highest level, moved by r²SCAN's step from its k-point to the true top, and the gap of 3.8 eV is DD-RSH-CAM's by our DFT code. DD-RSH-CAM's share of exact exchange falls from 100% at short range to 16% at long range, which is the inverse of the crystal's electronic permittivity, and is half way between at 0.3 Å. Where a band edge is made of d levels whose shell isn't full, DD-RSH-CAM's gap can be far too wide: by 1 to 3 eV in the monoxides from MnO to NiO (Liu et al., 2020, J. Phys.: Condens. Matter 32, 015502). In our tests it is 0.7 eV too wide in TiO₂, whose shell is empty, and in LiCoO₂, whose cobalt has no moment, it is 6.5 eV where HSE06 gives 4.2. Our DFT code then ran each of VASP's DD-RSH-CAM supercells again, with its own PAW files, starting from VASP's spins, and sought no other spin. The hybrid's energies and forces, the potentials for its size corrections and the perfect cell's levels are all our DFT code's. VASP's runs give only the shapes and heights of the defect's orbitals, which decide whether a state counts, and the atoms' shares of the spin.", "As the Fermi level rises through the gap, the defect's charge goes from +2 to +1, then 0. (+2/+1) lies 1.28 eV above the valence-band top and 2.52 eV below the conduction-band bottom. (+1/0) isn't settled: at a charge of 0, a further electron may well be held like the one before it, but this method can't show by how much. It isn't known whether the defect can turn negative.", "Counting from the valence-band top, the study from r²SCAN+rVV10's energies, in HSE06's gap of 2.9 eV, has (+2/+1) at 2.12 eV; (+1/0) not settled. That puts (+2/+1) 0.77 eV below HSE06's conduction-band bottom. That study's energy at a charge of +1 isn't plain r²SCAN's, whose self-interaction tends to spread a carrier. The trapped electron's energy is taken from its orbital, as calculated in the same structure without that carrier.", "At a charge of +2, its nearest V (at first 1.56 Å away) moves about 0.55 Å outwards. At a charge of +1, with one unpaired electron and 76% of the atoms' spin on one V, its nearest V (at first 1.56 Å away) moves about 0.45 Å outwards.", "At a charge of +2, DD-RSH-CAM leaves a force of 3.8 eV/Å, net of any in the perfect cell, on an atom, so that state might gain up to some tenths of an eV by relaxing. With self-interaction taken out, the study in r²SCAN traps an electron 0.77 eV from the conduction-band bottom, at a charge of +1. Methods can differ by half an eV or more on such a carrier, even on one structure.", "The remaining notes are on the crystal's structure and ground state.", "The crystal lies 16 meV per atom above another structure of this formula, one from our own calculations in space group P4/n."]}, "run_times": {"this_property": ["Our DFT code, r²SCAN DFPT permittivity and Born charges with their ground state (14 atoms, 96 k-points, further k-points of its own for the field's response): 10 s on 16 vCPUs (AMD EPYC).", "Our DFT code, RPA@r²SCAN dielectric matrix at one q-point with its ground state (14 atoms, 4 k-points, 651 empty bands, 150 eV screening cutoff): 14 s on 16 vCPUs (AMD EPYC).", "Our DFT code, DD-RSH-CAM single point (14 atoms, 72 k-points): 51 s on 16 vCPUs (AMD EPYC).", "Our DFT code, DD-RSH-CAM's screened stand-in single point with band energies (14 atoms, 72 k-points, bands at 6 k-points): 1.8 min on 16 vCPUs (AMD EPYC).", "Our DFT code, r²SCAN single point, 2 runs (14 atoms): 8 s (60 k-points) and 17 s (252 k-points) on 4 vCPUs.", "Our DFT code, r²SCAN single point with band energies (14 atoms, 60 k-points, bands at 137 k-points): 7 s on 16 vCPUs (AMD EPYC).", "Our DFT code, r²SCAN single point with band energies, 4 runs (14 atoms): from 6 s (60 k-points, bands at 10 k-points) to 11 s (108 k-points, bands at 4 k-points) on 4 vCPUs, summing to 37 s.", "Our DFT code, HSE06 single point with band energies (14 atoms, 72 k-points, bands at 6 k-points): 93 s on 16 vCPUs (AMD EPYC).", "Our DFT code, r²SCAN DFPT Γ-point phonons, permittivity and Born charges with their ground state (14 atoms, 96 k-points, further k-points of its own for the field's response): 23 s on 16 vCPUs (AMD EPYC).", "pydefect, finite-size charge corrections, 17 runs: 2 to 6 s each on 4 vCPUs, summing to 51 s.", "Our DFT code, DD-RSH-CAM single point of a supercell, 4 runs (1 k-point): from 7.1 min (83 atoms) to 30 min (83 atoms, spin-polarised) on 4 vCPUs (Intel Xeon), summing to 56 min.", "Its runs, timed or not, include those on the perfect crystal, and the semilocal search for the defect's structures."]}}